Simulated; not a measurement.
{"formula": "SbSeI", "space_group": "Pnma", "property": "relaxed structure and ground state", "method": {"name": "vdW-DF2", "program": "VASP 6.6.1", "in_general": "The crystal is relaxed with density functional theory in VASP, a plane-wave PAW code, using vdW-DF2, a nonlocal van der Waals functional, with spin. DFT starts from a learned potential's guess (PET-MAD or PET-OMat) where that lies near the starting structure, and from the starting structure too where the guess goes far. A few collinear magnetic orders are tried wherever a moment survives, and the relaxation keeps the starting symmetry unless such an order lowers it. All this is at 0 K, for perfectly ordered crystals, without zero-point energy, spin–orbit coupling or a Hubbard U. VASP gives the energies, forces and stresses, and our own optimiser moves the atoms and the cell, with the stress corrected for the finite cutoff.", "caveats": ["Spin–orbit coupling, which is left out, may narrow this gap. In our tests on 207 iodides, pooled over methods from PBE and r²SCAN to hybrids and G₀W₀, it took 0.2 eV off the gap in the median, and up to 0.5."]}, "structure": {"cell": {"a": 9.305, "b": 4.347, "c": 11.139}, "sites": [["Sb", "4c", 0.1067, 0.25, 0.1285], ["Se", "4c", 0.3346, 0.25, 0.4593], ["I", "4c", 0.0148, 0.25, 0.6753]], "relaxed_in": "vdW-DF2", "starting_structure": "a measured one from the Crystallography Open Database", "before_relaxation": {"space_group": "Pnma", "cell": {"a": 8.698, "b": 4.127, "c": 10.412}, "sites": [["Sb", "4c", 0.1183, 0.25, 0.1285], ["Se", "4c", 0.3346, 0.25, 0.4518], ["I", "4c", 0.0156, 0.25, 0.6735]]}}, "values": {"volume_Å3_per_atom": 37.54, "density_g_per_cm3": 4.83, "formation_energy_eV_per_atom": -0.313, "band_gap_eV": 1.22, "least_direct_gap_eV": 1.26, "magnetic_order": "none"}, "measured": ["Measured at an unlisted temperature: a = 8.698 Å, b = 4.127 Å and c = 10.412 Å (Ibanez et al., Journal of Solid State Chemistry, 1983; COD 1008204). The relaxed volume is 20.6% larger. In the measured cell, the relaxed fractional coordinates put every atom within 0.11 Å of its measured place."], "notes_on_the_results": {"notes": ["Relaxed SbSeI: space group Pnma, 12 atoms in the primitive cell, 37.54 Å³ per atom, 4.83 g/cm³", "Neighbours: Sb has 3 Se (1 at 2.71 and 2 at 2.93 Å) and 2 I at 3.28 Å. Se has 3 Sb (1 at 2.71 and 2 at 2.93 Å). I has 2 Sb at 3.28 Å (83° apart).", "The strongest bonds, judged by their lengths, form chains, and the shortest contact between those is Se–I at 3.83 Å.", "DFT ends in this structure both from the starting structure and from a learned potential's guess.", "Formation energy: −0.313 eV per atom, from rhombohedral Sb (space group R-3m), trigonal Se (space group P3_121) and solid I₂ (space group Cmce).", "Magnetism: no moments survive from a start with parallel spins.", "Band gap (vdW-DF2): 1.22 eV, indirect, from a point near k = (0.02, 0.02, 0.44) to the zone-boundary point k = (0.5, 0, 0.5). The least direct gap is 1.26 eV, at a point near k = (0.3, 0, 0.4). Spin–orbit coupling, which is left out, may narrow this gap. In our tests on 207 iodides, pooled over methods from PBE and r²SCAN to hybrids and G₀W₀, it took 0.2 eV off the gap in the median, and up to 0.5. Here k is in the reciprocal axes of the conventional cell."]}, "run_times": {"this_calculation": ["VASP, vdW-DF2 single point, 2 runs (12 atoms, spin-polarised, light settings): 80 s (16 k-points) and 81 s (12 k-points) on 16 vCPUs (AMD EPYC).", "The learned potential PET-OMat, finite-difference Hessian to precondition DFT's relaxation, 4 runs (12 atoms): 11 to 15 s each on 4 vCPUs (Intel Xeon), summing to 51 s.", "VASP, vdW-DF2 relaxation, 4 runs (12 atoms): from 2.8 min (8 k-points, 3 steps) to 6.9 min (12 k-points, 5 steps) on 16 vCPUs (AMD EPYC), summing to 20 min.", "VASP, vdW-DF2 single point with band energies (12 atoms, 24 k-points, bands at 167 k-points): 9.0 min on 16 vCPUs (AMD EPYC).", "Together these used 8.6 vCPU-hours."]}}